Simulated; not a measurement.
{"formula": "CoCr2Te4", "space_group": "C2/m", "property": "electric field gradients and quadrupole couplings", "method": {"name": "r²SCAN", "program": "dft", "known_error": "In our tests on 74 crystals, none a known magnet or with a U, 83 quadrupole couplings lay typically 10% from the measured ones, but small ones can be far off, and in four salts with nearly degenerate d orbitals Fe's Mössbauer splittings were mostly 1.6 to 3 times too large."}, "notes": ["The gradients are for atoms at rest. Vzz is the tensor's principal value of largest size. A coupling is the size of eQVzz/h, for the isotope's tabulated quadrupole moment Q (Stone, IAEA, INDC(NDS)-0833, 2021). A site's number counts its element's sites in the structure's order.", "Spin–orbit coupling is left out, which can move the gradients at and beside Te. In our tests it moved some heavy elements' by next to nothing, and Bi's in Bi₂Se₃ by over half.", "The gradients are those of the magnetic state, whose order, uneven filling of the orbitals or slight distortion can give a site a gradient or an asymmetry that the structure's symmetry forbids. Where it makes a site's atoms differ, the largest is given. An NQR line leaves out the hyperfine field of that order, which would split it.", "The remaining notes are on the crystal's structure and ground state.", "r²SCAN can give a metal moments that are too large, or that the real one lacks, and can choose the wrong order.", "r²SCAN puts the magnetic metals Cr, Fe and Co too low in energy beside many of their compounds, so this crystal's energy above the hull may be too high."], "caution": "Some of these results are doubtful; see the notes after them.", "structure": {"cell": {"a": 13.533, "b": 4.031, "c": 6.894, "beta": 120.33}, "sites": [["Co", "2a", 0, 0, 0], ["Cr", "4i", 0.2543, 0, 0.2668], ["Te", "4i", 0.1198, 0, 0.454], ["Te", "4i", 0.3737, 0, 0.0354]], "relaxed_in": "r²SCAN", "starting_structure": "a calculated one from the Materials Project"}, "values": {"sites": {"Co": {"Vzz_1e21_V_per_m2": -1.22, "asymmetry": 0.28, "Vzz_axis": "along b", "isotope": "59Co", "quadrupole_coupling_size_MHz": 12.3, "highest_NQR_line_MHz": 2.62}, "Cr": {"Vzz_1e21_V_per_m2": 0.31, "asymmetry": 0.19, "isotope": "53Cr", "quadrupole_coupling_size_MHz": 1.13, "highest_NQR_line_MHz": 0.567}, "Te1": {"Vzz_1e21_V_per_m2": 11.5, "asymmetry": 0.69}, "Te2": {"Vzz_1e21_V_per_m2": -11.6, "asymmetry": 0.05}}}, "ground_state": {"method": "r²SCAN", "program": "dft", "energy_above_hull_meV_per_atom": 31, "magnetic_order": "ferromagnetic"}, "notes_on_the_results": {"notes": ["By Löwdin's projections, Co's d orbitals hold 7.88 electrons, and dxy + dx²−y² − (dxz + dyz)/2 − dz² is −0.05, with z along the axis of Vzz. These counts move charge from anions to cations, so they compare only between sites with like neighbours, and to about 0.03 electron. A positive imbalance makes Vzz more positive, but uneven p orbitals, which aren't counted, often outweigh it.", "At Cr, Te1 and Te2, a coarser mesh of k-points may change the gradient by up to a quarter, or by 0.04 × 10²¹ V/m² where it is small."]}, "run_times": {"this_property": ["r²SCAN single point with electric field gradients, 2 runs (7 atoms, spin-polarised): 81 s (1,152 k-points) and 2.5 min (2,560 k-points) on 16 vCPUs (AMD EPYC).", "r²SCAN single point (7 atoms, 560 k-points, spin-polarised): 57 s on 16 vCPUs (Intel Xeon).", "Together these used 76 vCPU-minutes."]}}